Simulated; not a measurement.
{"formula": "Ag3GeF6", "space_group": "Pnnm", "property": "orbital make-up of the electronic states", "method": {"name": "r²SCAN, with Löwdin's projections of the states", "program": "our DFT code", "known_error": "In our tests on 61 crystals, our DFT code and VASP agreed within 0.05 eV on a centre and 1 point on a share nine times in ten, but another choice of orbitals often changes a share by 10 to 60% of itself, and typically moves a centre by 0.1 eV, or by 0.3 for an early metal's d and 0.7 for a metal's p."}, "notes": ["Our DFT code projects the states on free atoms' orbitals, made orthogonal by Löwdin's method, and our own script averages over energy, so counts and shares are approximate.", "A shell's centre is the mean energy of the middle 80% of its filled states, over all its element's atoms, and its marks are the means around their 10% and 90% points. Its count includes its share of the bonds, so a formally empty shell has one too.", "What a shell has below the lowest energy that is counted, as in the 2s bands of N, O and F, is left out, so its count can be short.", "Energies are from the Fermi level, and states are counted down to −12 eV, or −17 for Ge 4s. A shell may have gaps between its marks, so its centre is a mean and needn't be a level. Weight in a distant band can pull a mark far out, and the centre too.", "Densities of states are of both spins, and are converged to about 5%, except beside narrow peaks and in dips. Those at the Fermi level are averaged over about 0.1 eV, so beside a steep edge they take in its tail."], "caution": "Some of these results are doubtful; see the notes after them.", "structure": {"cell": {"a": 5.006, "b": 6.998, "c": 7.82}, "sites": [["Ag", "2a", 0, 0, 0], ["Ag", "4f", 0, 0.5, 0.3207], ["Ge", "2b", 0, 0, 0.5], ["F", "4g", 0.2003, 0.3603, 0], ["F", "8h", 0.1378, 0.154, 0.3343]], "relaxed_in": "r²SCAN", "starting_structure": "a calculated one from the Alexandria database"}, "values": {"filled_shells": {"Ag 4d": {"electrons_per_atom": 9.9, "centre_eV": -3.25, "lower_mark_eV": -4.7, "upper_mark_eV": -2.5}, "Ge 4s": {"electrons_per_atom": 0.5, "centre_eV": -10.61, "lower_mark_eV": -10.7, "upper_mark_eV": -9.9}, "Ge 4p": {"electrons_per_atom": 0.7, "centre_eV": -7.92, "lower_mark_eV": -8.1, "upper_mark_eV": -6.2}, "F 2p": {"electrons_per_atom": 5.6, "centre_eV": -6.0, "lower_mark_eV": -8.2, "upper_mark_eV": -4.3}}, "states_at_the_fermi_level_per_eV_per_atom": 0.2, "mean_states_per_eV_per_atom_in_ranges_from_the_fermi_level": {"−1.5 to 0 eV": 0.067, "−0.3 to 0 eV": 0.16, "0 to 0.3 eV": 0.19, "0 to 1.5 eV": 0.07}, "shares_at_the_fermi_level_percent": {"F 2p": 15, "Ag 4d": 9, "Ge 4p": 1, "the rest": 75}, "states_at_the_fermi_level_per_eV_per_atom_of_its_element": {"Ag 4d": 0.063, "Ge 4s": 0.01, "Ge 4p": 0.011, "F 2p": 0.049}}, "ground_state": {"method": "r²SCAN", "program": "our DFT code", "energy_above_hull_meV_per_atom": 97, "magnetic_order": "none"}, "notes_on_the_results": {"notes": ["Within 1.5 eV of the Fermi level the density of states, per eV and atom and averaged over about 0.1 eV, is highest (0.21) at +0.05 eV. It stays above half of that from −0.33 to +0.53 eV. Unaveraged, it is under 0.002, as in a gap or a very light band, from about +0.58 to +1.38 eV.", "The rest of the states lies in shells that aren't named, such as most elements' outer s, or in no orbital, as between the atoms. At the Fermi level it is so large that the named shells are a poor description. Most metals' empty p shells aren't projected on, so their neighbours' counts and shares take in part of that weight.", "The remaining notes are on the crystal's structure and ground state.", "In our runs, under 1% of the halogen-rich crystals that began from a measured structure were metals without moments. So the real crystal may distort, split its valences or take moments, and have a gap, though HSE06 seldom opened one in such a metal's own structure."]}, "run_times": {"this_property": ["Our DFT code, r²SCAN single point with density of states (20 atoms, 175 k-points, 1,170-point k-mesh for the density of states): 40 s on 16 vCPUs (AMD EPYC)."]}}